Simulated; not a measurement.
{"material": "amorphous SiO₂/largely crystalline HfO₂ with an oxide layer of 50% Gd and 50% La", "family": "dipole layers between amorphous silica and largely crystalline hafnia", "design": {"dopant": "La", "codopant": "Gd", "share": 50}, "added_cations_1e14_per_cm2": {"Gd": 3.63, "La": 3.63}, "method": "Learned potentials made this structure. NEP89 quenched the two films, and PET-MAD relaxed them, and then, with every mass set to 25 u, melted the middle of the stack at 5000 K, held it at 3200 K for 4.5 ps, cooled it to 1400 K in 9 ps and then to 100 K, and relaxed it. r²SCAN in VASP at 420 eV (PAW, Γ point, dipole correction) then relaxed it for up to 12 steps, towards 0.12 eV/Å. Atoms tagged 0 stayed where the potentials put them, and those tagged 2 moved as one body. A threshold shift is the vacuum step of a blank, which is the same stack with a layer of HfO₂, less this stack's. The learned potential is poor for open 4f shells, so it melted Y in place of Gd, and only the DFT relaxation tells the two apart. There Gd is trivalent, with its 4f electrons held in the core, so their levels are left out of the gap. Our DFT code has no PAW file of Eu, Gd or Yb with 4f in the core, so VASP calculated these cells. The undoped ones are our DFT code's.", "check_against_measurements": "This method missed its check: for six elements, differences between mean shifts were 0.32 V off, where 0.25 was allowed and predicting no change gives 0.44. That supports a large change's direction, and not its size. The other quantities are unchecked. Measured with Gd alone, in other stacks: about −0.35 V from a cap of unknown dose, though +0.11 V without the gate's silicon overlayer (Caraveo-Frescas et al., Applied Physics Letters, 2012).", "limits": "There is no silicon channel, gate metal or fixed charge, and the layer was put at the interface by hand. The potentials have no explicit long-range electrostatics. PET-MAD's energies favour large dipoles more than r²SCAN's do, so it probably exaggerates differences between layers. The slab's free faces can set its gap. The melt's height is fixed by an assumed volume for each oxide, which the added thickness mostly repeats.", "note": "This is one small glass. Its step scatters from glass to glass by 0.6 to 1.2 V, depending on the layer, so only the mean of many is a prediction. A state's shares are of its weight inside VASP's PAW spheres, and another division would give other shares.", "zero_of_the_shifts": "The blank only adds HfO₂ to HfO₂, which should shift nothing, yet its vacuum step lies 0.26 ± 0.05 V from that of the stack with no layer, for an unknown cause. So the zero of these shifts is unsure by about that much, and those from the blank were mostly more negative than the measured ones.", "threshold_shift_of_all_cells_V": {"mean": -0.617, "standard_error": 0.077, "cells": 128, "mean_from_the_stack_with_no_layer": -0.352}, "r2SCAN": {"vacuum_step_hafnia_less_silica_eV": -1.015, "slab_gap_eV": 3.817, "highest_filled_state_shares": {"O": 0.94, "Si": 0.0, "Hf": 0.06, "Gd": 0.0, "La": 0.0}, "lowest_empty_state_shares": {"O": 0.2, "Si": 0.02, "Hf": 0.63, "Gd": 0.11, "La": 0.05}, "threshold_shift_V": -0.629, "largest_force_left_eV_per_angstrom": 0.28, "dopants": {"Gd": {"effective_coordination_number": 5.6, "oxygen_bond_angstrom": 2.317, "share_of_its_oxygens_on_Si": 0.5, "share_of_its_oxygens_on_Hf": 0.54}, "La": {"effective_coordination_number": 5.88, "oxygen_bond_angstrom": 2.444, "share_of_its_oxygens_on_Si": 0.33, "share_of_its_oxygens_on_Hf": 0.62}}, "Si_O_Si_bridges": 41, "oxygens_on_one_Si": 14, "O_O_bonds": 0}, "structure_from_the_learned_potentials": {"cell_angstrom": [10.5, 10.5, 29.0], "elements": "O Si Si O O Si Si O O Si O O Si O O O O O Si O O O O O O O O O Si O O Si O O O Si Si O O O Si O O O Si O O Si O O Si Si Si O Si O O O O Si O O Si Si Si O Si Si O O O O O O Hf O Hf Hf O O O O Hf Hf O Hf O O O O O O Hf Hf O O Hf Hf O O Hf O O Hf Hf O O O O Hf Hf O O Hf O O Hf O O O O O Hf O O Hf O Hf O Hf O O O O Hf O O O Hf O O O O Hf O Gd O O La O La O O Gd O O O La La Gd Gd O O O", "tags": "01110100000101101000111101010101000000001111011110100011100101011101100111221122212122111222121122112212222111121121112212121211122222121122112111111111111111111111", "positions_angstrom": [[0.079, 10.281, 7.481], [7.427, 1.379, 11.705], [6.938, 6.637, 10.166], [0.504, 3.483, 9.63], [1.404, 2.57, 7.277], [6.918, 3.822, 8.782], [5.028, 10.358, 6.845], [2.867, 2.865, 5.167], [10.083, 4.404, 7.501], [9.795, 4.608, 5.889], [2.537, 8.238, 8.249], [8.368, 3.386, 9.331], [1.362, 2.436, 5.656], [2.021, 10.38, 11.843], [6.806, 0.31, 10.607], [9.0, 10.304, 5.322], [5.699, 3.155, 9.613], [5.268, 10.115, 8.424], [1.043, 3.939, 8.077], [8.203, 4.44, 5.538], [8.596, 9.345, 9.269], [1.679, 6.524, 10.085], [8.526, 7.026, 10.395], [0.377, 8.593, 9.966], [4.459, 1.349, 6.542], [5.189, 1.062, 17.646], [0.972, 0.906, 5.265], [6.188, 8.111, 9.875], [0.024, 10.211, 5.843], [3.904, 1.699, 10.881], [4.045, 9.175, 6.312], [3.536, 0.355, 11.744], [6.815, 3.069, 7.321], [0.403, 8.743, 5.322], [2.076, 5.134, 7.682], [9.358, 0.05, 8.533], [3.682, 5.298, 7.904], [0.218, 3.483, 5.129], [10.279, 6.094, 5.439], [7.656, 1.917, 5.202], [4.954, 2.922, 11.02], [4.485, 9.692, 11.019], [7.585, 0.694, 13.151], [3.001, 7.943, 13.266], [0.621, 7.326, 6.062], [4.105, 5.383, 9.421], [6.28, 2.546, 11.989], [5.73, 9.704, 9.935], [9.35, 8.92, 11.958], [2.228, 7.192, 5.852], [3.588, 1.312, 14.717], [4.264, 2.882, 6.013], [7.805, 0.562, 6.067], [8.265, 0.832, 7.612], [9.617, 2.621, 9.989], [4.361, 4.123, 11.903], [6.873, 5.467, 9.008], [6.435, 10.212, 6.063], [4.238, 3.925, 7.27], [2.624, 9.201, 15.976], [4.31, 6.599, 7.15], [1.296, 9.286, 15.119], [3.308, 7.849, 6.86], [4.155, 7.517, 14.354], [1.215, 7.584, 8.968], [9.974, 1.116, 9.55], [7.058, 3.302, 5.75], [9.324, 8.452, 10.415], [6.328, 6.198, 11.61], [5.545, 3.432, 5.133], [0.199, 7.421, 7.647], [8.855, 2.197, 11.45], [10.058, 6.979, 17.21], [1.528, 7.635, 19.527], [4.198, 3.764, 22.346], [0.316, 3.766, 23.82], [5.688, 8.766, 19.844], [3.135, 7.496, 18.476], [5.614, 5.518, 21.863], [3.084, 5.513, 22.058], [2.758, 0.262, 23.868], [9.445, 7.533, 20.047], [6.862, 2.013, 23.446], [3.407, 3.877, 18.609], [8.335, 5.514, 22.058], [6.863, 9.012, 23.446], [4.699, 2.376, 15.194], [4.464, 10.498, 20.147], [0.684, 4.325, 16.98], [8.007, 7.262, 23.87], [5.567, 3.766, 23.818], [5.611, 2.016, 21.86], [0.884, 2.512, 16.431], [1.613, 9.011, 23.447], [7.18, 9.472, 18.686], [4.741, 3.946, 20.029], [1.612, 5.512, 23.448], [4.199, 7.264, 22.347], [2.768, 5.648, 18.087], [5.491, 8.462, 14.521], [1.612, 2.013, 23.446], [0.317, 0.266, 23.819], [2.665, 2.13, 17.788], [9.45, 3.764, 22.346], [9.449, 7.265, 22.346], [0.316, 7.268, 23.822], [0.362, 2.017, 21.862], [1.731, 0.307, 19.676], [8.152, 5.48, 18.018], [0.605, 2.114, 19.843], [8.453, 1.499, 14.758], [3.085, 9.012, 22.058], [7.643, 5.752, 14.12], [9.908, 8.678, 15.985], [8.008, 0.262, 23.868], [5.281, 4.368, 17.538], [8.319, 7.588, 18.331], [7.212, 2.92, 18.478], [2.757, 7.26, 23.87], [3.084, 2.015, 22.057], [9.688, 3.559, 20.167], [8.334, 9.014, 22.058], [6.07, 2.626, 16.718], [2.758, 3.763, 23.871], [1.855, 3.677, 19.836], [9.448, 0.264, 22.345], [6.589, 6.932, 19.308], [6.509, 4.737, 19.114], [7.214, 3.254, 15.148], [4.198, 0.264, 22.345], [5.566, 0.268, 23.819], [0.364, 5.518, 21.863], [8.335, 2.015, 22.056], [5.566, 7.267, 23.821], [0.348, 9.246, 19.705], [0.363, 9.017, 21.862], [4.633, 8.934, 18.041], [7.429, 0.938, 16.413], [6.863, 5.512, 23.447], [5.613, 9.017, 21.863], [4.169, 7.421, 20.149], [9.898, 2.816, 15.116], [8.008, 3.762, 23.87], [3.493, 0.328, 18.476], [9.858, 7.488, 14.377], [6.065, 9.606, 16.462], [7.842, 8.248, 16.308], [9.452, 10.339, 14.971], [3.651, 6.321, 11.304], [2.107, 1.85, 14.937], [7.657, 7.814, 13.398], [4.558, 6.002, 14.029], [4.014, 0.714, 13.277], [8.301, 0.942, 18.587], [3.392, 7.757, 15.871], [3.697, 10.421, 15.73], [10.292, 1.75, 17.952], [0.29, 5.474, 19.253], [9.171, 5.197, 15.774], [6.009, 4.474, 13.508], [0.939, 8.913, 12.909], [9.624, 0.394, 20.254], [2.208, 9.311, 17.554], [9.721, 9.402, 18.019]]}, "structure_after_r2SCAN": {"cell_angstrom": [10.5, 10.5, 29.0], "elements": "O Si Si O O Si Si O O Si O O Si O O O O O Si O O O O O O O O O Si O O Si O O O Si Si O O O Si O O O Si O O Si O O Si Si Si O Si O O O O Si O O Si Si Si O Si Si O O O O O O Hf O Hf Hf O O O O Hf Hf O Hf O O O O O O Hf Hf O O Hf Hf O O Hf O O Hf Hf O O O O Hf Hf O O Hf O O Hf O O O O O Hf O O Hf O Hf O Hf O O O O Hf O O O Hf O O O O Hf O Gd O O La O La O O Gd O O O La La Gd Gd O O O", "tags": "01110100000101101000111101010101000000001111011110100011100101011101100111221122212122111222121122112212222111121121112212121211122222121122112111111111111111111111", "positions_angstrom": [[0.079, 10.281, 7.481], [7.464, 1.268, 11.669], [6.937, 6.6, 10.099], [0.508, 3.457, 9.633], [1.404, 2.57, 7.277], [6.958, 3.814, 8.766], [5.028, 10.358, 6.845], [2.867, 2.865, 5.167], [10.083, 4.404, 7.501], [9.795, 4.608, 5.889], [2.537, 8.238, 8.249], [8.368, 3.317, 9.38], [1.362, 2.436, 5.656], [2.1, 10.443, 11.714], [6.889, 0.225, 10.536], [9.0, 10.304, 5.322], [5.709, 3.203, 9.566], [5.268, 10.115, 8.424], [1.043, 3.939, 8.077], [8.203, 4.44, 5.538], [8.636, 9.271, 9.16], [1.653, 6.466, 10.06], [8.52, 7.012, 10.44], [0.405, 8.551, 9.994], [4.459, 1.349, 6.542], [5.507, 1.082, 17.343], [0.972, 0.906, 5.265], [6.269, 8.075, 9.749], [0.024, 10.211, 5.843], [3.99, 1.602, 10.674], [4.045, 9.175, 6.312], [3.639, 0.3, 11.6], [6.815, 3.069, 7.321], [0.403, 8.743, 5.322], [2.076, 5.134, 7.682], [9.358, 0.05, 8.533], [3.682, 5.298, 7.904], [0.218, 3.483, 5.129], [10.279, 6.094, 5.439], [7.656, 1.917, 5.202], [4.998, 2.827, 10.943], [4.555, 9.594, 10.947], [7.578, 0.584, 13.115], [3.171, 7.882, 13.069], [0.621, 7.326, 6.062], [4.14, 5.387, 9.408], [6.339, 2.453, 11.878], [5.786, 9.637, 9.876], [9.321, 9.034, 11.842], [2.228, 7.192, 5.852], [3.892, 1.354, 14.486], [4.264, 2.882, 6.013], [7.805, 0.562, 6.067], [8.265, 0.832, 7.612], [9.64, 2.587, 10.027], [4.361, 3.945, 11.893], [6.962, 5.457, 8.922], [6.435, 10.212, 6.063], [4.238, 3.925, 7.27], [2.841, 9.244, 15.737], [4.31, 6.599, 7.15], [1.531, 9.296, 14.865], [3.308, 7.849, 6.86], [4.311, 7.461, 14.17], [1.227, 7.554, 8.958], [9.967, 1.072, 9.588], [7.058, 3.302, 5.75], [9.32, 8.434, 10.358], [6.276, 6.136, 11.502], [5.545, 3.432, 5.133], [0.199, 7.421, 7.647], [8.911, 2.129, 11.508], [10.327, 6.948, 16.84], [1.865, 7.56, 19.157], [4.602, 3.703, 21.936], [0.721, 3.706, 23.41], [5.99, 8.742, 19.45], [3.455, 7.444, 18.102], [6.018, 5.458, 21.453], [3.488, 5.453, 21.648], [3.162, 0.202, 23.459], [9.795, 7.505, 19.662], [7.266, 1.952, 23.036], [3.732, 3.854, 18.248], [8.74, 5.454, 21.648], [7.267, 8.952, 23.036], [5.046, 2.405, 14.916], [4.825, 10.47, 19.783], [0.955, 4.302, 16.67], [8.412, 7.202, 23.46], [5.971, 3.706, 23.408], [6.015, 1.956, 21.451], [1.171, 2.51, 16.103], [2.017, 8.951, 23.038], [7.497, 9.456, 18.34], [5.046, 3.903, 19.68], [2.017, 5.452, 23.039], [4.604, 7.204, 21.937], [3.099, 5.604, 17.703], [5.653, 8.392, 14.286], [2.017, 1.952, 23.036], [0.721, 0.206, 23.41], [2.945, 2.108, 17.473], [9.854, 3.703, 21.936], [9.853, 7.205, 21.936], [0.72, 7.208, 23.412], [0.766, 1.957, 21.453], [2.104, 0.274, 19.361], [8.472, 5.459, 17.735], [1.019, 2.074, 19.452], [8.753, 1.486, 14.475], [3.489, 8.952, 21.648], [7.817, 5.69, 13.882], [10.153, 8.659, 15.664], [8.412, 0.202, 23.459], [5.617, 4.387, 17.226], [8.634, 7.556, 17.998], [7.508, 2.959, 18.224], [3.162, 7.2, 23.461], [3.488, 1.955, 21.647], [10.051, 3.454, 19.77], [8.739, 8.954, 21.648], [6.431, 2.63, 16.493], [3.163, 3.702, 23.462], [2.213, 3.663, 19.486], [9.853, 0.204, 21.935], [6.899, 6.924, 18.937], [6.797, 4.779, 18.844], [7.564, 3.246, 14.937], [4.602, 0.204, 21.935], [5.97, 0.207, 23.409], [0.768, 5.458, 21.454], [8.739, 1.954, 21.646], [5.97, 7.206, 23.412], [0.73, 9.2, 19.298], [0.767, 8.956, 21.452], [4.916, 8.94, 17.683], [7.8, 0.971, 16.165], [7.268, 5.452, 23.038], [6.018, 8.956, 21.453], [4.514, 7.363, 19.752], [10.213, 2.797, 14.778], [8.413, 3.702, 23.461], [3.805, 0.31, 18.146], [10.105, 7.449, 14.064], [6.373, 9.657, 16.139], [8.116, 8.24, 15.956], [9.741, 10.32, 14.602], [3.574, 6.094, 11.356], [2.433, 1.955, 14.631], [7.797, 7.747, 13.216], [4.645, 5.91, 13.952], [4.257, 0.676, 13.072], [8.618, 0.985, 18.359], [3.567, 7.77, 15.667], [3.92, 10.47, 15.522], [10.639, 1.678, 17.593], [0.609, 5.432, 18.864], [9.454, 5.152, 15.435], [6.127, 4.376, 13.429], [1.012, 8.883, 12.651], [10.043, 0.32, 19.883], [2.454, 9.318, 17.318], [10.038, 9.346, 17.657]]}, "run_times": ["melt and quench of 2 cells with the learned potential PET-MAD, 64 runs (164 atoms): 2,233 to 5,214 s each on 4 vCPUs (AMD EPYC, Intel Xeon).", "r²SCAN relaxation in VASP, 128 runs (164 atoms): 1,324 to 6,794 s each on 16 vCPUs (AMD EPYC, Intel Xeon).", "HSE06 single point in VASP, 4 runs (164 atoms): 1,535 to 2,508 s each on 16 vCPUs (AMD EPYC)."]}